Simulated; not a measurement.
{"formula": "Y2Mg3Pd2", "space_group": "C2/m", "property": "Bader charges", "method": {"name": "r²SCAN, with Bader's analysis of the density", "program": "our DFT code", "known_error": "In our tests on over 100 crystals, our DFT code's and VASP's mean charges of an element differed by 0.01 e in the median, and by about 0.3 e at most, in perchlorates, where our DFT code's match a calculation with all the electrons."}, "notes": ["Sites are numbered by element in the order of the structure's list, and are given only where an element's atoms differ by 0.05 e or more.", "A Bader charge is not an oxidation state: in a salt it's usually smaller, and in an alloy it also counts how the atoms share the space.", "Our own script averages the atoms' charges, and gives any maximum of the density on a bond between two like atoms of a non-metal or metalloid to those atoms.", "Electrons between the atoms, as in an electride, count as an atom's unless the density has a maximum there."], "structure": {"cell": {"a": 10.085, "b": 4.36, "c": 7.519, "beta": 112.45}, "sites": [["Y", "4i", 0.3586, 0, 0.2127], ["Mg", "2a", 0, 0, 0], ["Mg", "4i", 0.1352, 0, 0.4413], ["Pd", "4i", 0.3512, 0, 0.8043]], "relaxed_in": "r²SCAN", "starting_structure": "a calculated one from the Alexandria database"}, "values": {"mean_charges_e": {"Y": 1.51, "Mg": 1.12, "Pd": -3.11}, "charges_of_unlike_sites_e": {"Mg1": 1.36, "Mg2": 1.01}, "mean_basin_volumes_Å3": {"Y": 18.5, "Mg": 10.7, "Pd": 40.9}, "electrons_outside_the_atoms_per_formula_unit": 0.18}, "ground_state": {"method": "r²SCAN", "program": "our DFT code", "energy_above_hull_meV_per_atom": 6, "magnetic_order": "none"}, "notes_on_the_results": {"notes": ["The density has maxima away from the nuclei, whose 0.18 electrons per formula unit belong to no atom."]}, "run_times": {"this_property": ["Our DFT code, r²SCAN single point with Bader charges (7 atoms, 576 k-points): 31 s on 4 vCPUs (AMD EPYC)."]}}